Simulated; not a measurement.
{"formula": "Rb6InP3", "space_group": "P1", "property": "refractive index and optical absorption", "method": {"name": "r²SCAN+rVV10 by independent particles, moved to HSE06's gap, without excitons, local fields, phonons or spin–orbit coupling", "program": "dft", "known_error": "In our tests on 54 crystals with direct gaps over 1.2 eV, it missed the refractive index measured below the gap by 3% on average, while Abbe numbers were about a quarter too high, and absorption near the edge was often only half the measured."}, "notes": ["The onsets share the error of HSE06's gap. In our tests on 150 semiconductors to which it gave 1 to 4 eV, HSE06 missed the measured gap by 0.3 eV on average, and was up to about 1 eV too narrow in ionic ones."], "caution": "The crystal's structure or ground state is in some doubt; see the notes after the results.", "values": {"refractive_index_at_long_wavelengths": 2.41, "electronic_permittivity": 5.79, "refractive_index_at_589_nm": 3.04, "refractive_index_at_589_nm_by_polarisation": {"nearly perpendicular to the ab plane": 2.62, "nearly perpendicular to the bc plane": 3.17, "at 6° from b": 3.3}, "birefringence_at_long_wavelengths": 0.334, "birefringence_at_589_nm": 0.677, "abbe_number": null, "onset_of_direct_absorption_at_1_per_μm_eV": 1.53, "onset_above_band_gap_eV": 0.19, "onset_of_direct_absorption_at_10_per_μm_eV": 2.16, "direct_absorption_at_589_nm_per_μm": 8.5, "efficiency_of_an_ideal_solar_cell_0.5_μm_thick_by_direct_absorption_percent": 27.3}, "structure": {"cell": {"a": 9.185, "b": 9.174, "c": 10.258, "alpha": 73.08, "beta": 81.73, "gamma": 60.11}, "sites": [["Rb", "1a", 0, 0, 0], ["Rb", "1a", 0.0067, 0.2088, 0.2769], ["Rb", "1a", 0.2476, 0.6132, 0.2791], ["Rb", "1a", 0.2873, 0.3713, 0.0117], ["Rb", "1a", 0.3072, 0.1244, 0.7317], ["Rb", "1a", 0.3743, 0.83, 0.4753], ["Rb", "1a", 0.4122, 0.6839, 0.8311], ["Rb", "1a", 0.6195, 0.2735, 0.5053], ["Rb", "1a", 0.6517, 0.9869, 0.273], ["Rb", "1a", 0.6734, 1.0103, 0.8848], ["Rb", "1a", 0.8965, 0.4756, 0.8638], ["Rb", "1a", 0.9328, 0.5002, 0.4964], ["In", "1a", 0.6325, 0.6505, 0.1352], ["In", "1a", 0.9788, 0.8179, 0.6335], ["P", "1a", 0.0062, 0.0733, 0.6483], ["P", "1a", 0.2402, 0.5285, 0.6434], ["P", "1a", 0.3618, 0.9396, 0.1096], ["P", "1a", 0.6287, 0.3777, 0.1259], ["P", "1a", 0.6861, 0.8498, 0.6221], ["P", "1a", 0.9134, 0.6399, 0.1398]], "relaxed_in": "r²SCAN+rVV10", "starting_structure": "a guess, made by putting other elements into another crystal's structure, and relaxing or resizing it with learned potentials"}, "ground_state": {"method": "r²SCAN+rVV10", "program": "dft", "energy_above_hull_meV_per_atom": 0, "magnetic_order": "none"}, "notes_on_the_results": {"notes": ["Every transition is moved up by 0.37 eV, which makes the least direct gap 1.38 eV, as in HSE06. The band gap in HSE06 is 1.34 eV, and without phonons nothing is absorbed between the two.", "The transition across r²SCAN+rVV10's least direct gap, at Γ, is weak: its Kane energy 2|p|²/m is 0.28 eV, as a mean over polarisations. The first transition at that point whose mean Kane energy is 1 eV or more lies 0.92 eV higher.", "Some polarisation reaches 1 per μm at 1.46 eV, and at 1.96 eV all of them do, a spread of 0.50 eV. The first polarisation lies at 30° from b and the last perpendicular to the ab plane, 84° apart.", "Up to 8 eV, the mean ε₂, smoothed by 0.1 eV, has peaks of 5.8 at 2.5 eV and 7.4 at 4.4 eV.", "Light of 589 nm lies above the direct gap, so the index there is the real part of a complex one, which we haven't tested and which can change fast with the wavelength. The mean index doesn't rise from 656 nm to 486, where it is 2.89 and 2.60, so it has no Abbe number.", "Sunlight (AM1.5G) offers 35.0 mA/cm² above the band gap of 1.34 eV, of which a film 500 nm thick on a mirror, with no reflection at its front, absorbs 28.6. With only the radiative loss of a perfect absorber with that gap, a film's efficiency would be 27.3%.", "The remaining notes are on the crystal's structure and ground state.", "At its size, the gap in r²SCAN+rVV10 is typically 20 to 40% too narrow, by our tests, and can be under half the real one."]}, "run_times": {"this_property": ["HSE06 single point with band energies (20 atoms, 12 k-points, bands at 6 k-points): 42 s on 32 vCPUs (Intel Xeon).", "r²SCAN+rVV10 single point with independent-particle optics (20 atoms, 48 k-points, 204 bands, k·p interpolation between the k-points): 1.8 min on 16 vCPUs (Intel Xeon).", "r²SCAN+rVV10 single point with independent-particle optics (20 atoms, 48 k-points, 1 k-point for the optics, 34 empty bands): 1.7 min on 16 vCPUs (Intel Xeon).", "Together these used 79 vCPU-minutes."]}}